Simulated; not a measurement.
{"subject": "Segregation of N to the coincidence interface of Rh(111) with β-Si3N4(0001)", "series": ["Guests at the coincidence interface of Rh(111) with β-Si3N4(0001), in which the guest changes", "N at the interfaces of Rh (fcc), in which the other material or the faces that meet changes"], "method": "Plane-wave PAW r²SCAN, at a cutoff of 510 eV, with no spin–orbit coupling, zero-point energy or entropy. The periodic cell has 293 sites and one guest for every 1.56 nm² of the interface, 13.4 Å from its images. Its size is fixed, and its second interface, whose atoms are held, is 10.7 Å away across the Rh. The learned potential PET-MAD proposed forms at the interface from 84 starts. r²SCAN relaxed 6 of those forms, mostly the likeliest to be lowest. The perfect crystal, in a cell of 108 sites, was searched likewise. The starts had the guest both on sites and in holes, and an atom that it replaces goes to the perfect crystal. A guest beside a vacancy wasn't tried, and a large one may lie lower there. Nor was it tried on the sites of the Si3N4 or inside that, where it may lie lower. Relaxations ran to 0.015 eV/Å, looser than the program's default, on 2 k-points with a Gaussian smearing of 0.25 eV. Each energy is a single point on 19 k-points, at a smearing of 0.15 eV, with a search for lower electronic states, extrapolated to no smearing. In those the program solves a few k-points and interpolates to the rest, which isn't its default, and the search's trials take a coarser mesh. The other cells' meshes are about as dense. The other methods are such single points on r²SCAN's lowest structures, scaled to their own volume of Rh: PBEsol (480 eV, lengths × 0.9943) and RPBE (480 eV, lengths × 1.0142). Neighbours are an element's atoms up to 1.25 times as far as its nearest. A segregation energy is a form's energy less that of the guest's lowest form in the perfect crystal, so a negative one means that the interface binds it. Whether the guest would dissolve or precipitate isn't tested.", "known_errors": "In our tests on 6 cases at interfaces, twice the area moved the lowest segregation energy by 0.04 eV on average (8% of the mean size, and at most 0.11 eV), and the change in the work of separation by 0.07 eV on average (8% of the mean size, and at most 0.18 eV). Harder searches on other potentials found a form over 0.05 eV lower, in the bulk or at the interface, in none of 20 random cases, and on the faces in 4 of 20. None of those tests had a compound wire or SiO2. ", "lab_check": "Too few measurements could be compared to pass or fail our segregation energies at interfaces. Against the only one, a loosely measured enthalpy at Al's interface with Al₂O₃, r²SCAN bound the guest too weakly, by 57% of the measured size.", "clean_interface": {"method": "r²SCAN", "surface_cells_of_wire_and_partner": [25, 3], "angle_between_their_shortest_lattice_vectors_deg": 30.0, "wire_strain_percent": 0, "partner_principal_strains_percent": [2.0, 2.0], "wire_thickness_A": 10.7, "partner_thickness_A": 12.0, "wire_atoms_in_a_full_layer": 25, "wire_atoms_added_at_the_interface": 0, "wires_outer_layers": [{"atoms": 25, "spacing_from_the_partners_first_layer_A": 1.95}], "pairs_across_the_interface": {"Rh-N": {"shortest_A": 2.08, "within_2.56_A": {"pairs_per_nm2": 11.5, "mean_A": 2.2}}, "Rh-Si": {"shortest_A": 2.26, "within_3.04_A": {"pairs_per_nm2": 19.2, "mean_A": 2.67}}}, "work_of_separation_J_m2": 2.5, "work_of_parting_one_layer_within_the_wire_J_m2": 3.88, "found_by": "learned potentials' searches over translations and the number of the wire's atoms, with the lowest forms relaxed in r²SCAN. The orientation and termination were chosen, and the interface was kept sharp."}, "in_the_perfect_crystal": [{"form": "interstitial", "r²SCAN": {"nearest_site_of_the_clean_cell_A": 1.9, "guest_to_neighbours_A": {"Rh": [2.0, 2.0, 2.0, 2.0, 2.0, 2.0]}, "guest_Voronoi_volume_A3": 8.0, "largest_move_of_the_host_A": 0.1, "guest_Bader_charge_e": -0.91, "guest_Hirshfeld_moment_muB": 0.0}, "PBEsol": {"guest_Hirshfeld_moment_muB": 0.0}, "RPBE": {"guest_Hirshfeld_moment_muB": 0.0}}, {"form": "interstitial", "r²SCAN": {"nearest_site_of_the_clean_cell_A": 1.64, "guest_to_neighbours_A": {"Rh": [1.86, 1.86, 1.86, 1.86]}, "guest_Voronoi_volume_A3": 9.7, "largest_move_of_the_host_A": 0.22, "guest_Bader_charge_e": -0.8, "guest_Hirshfeld_moment_muB": 0.0, "above_the_lowest_eV": 0.11}}], "at_the_interface": [{"form": "interstitial, 0.3 Å from the plane", "such_places_per_nm2": 1.92, "r²SCAN": {"nearest_site_of_the_clean_cell_A": 1.45, "guest_to_neighbours_A": {"Si": [1.72], "Rh": [1.88, 1.92, 1.98]}, "guest_Voronoi_volume_A3": 10.0, "largest_move_of_the_host_A": 0.26, "guest_Bader_charge_e": -1.32, "guest_Hirshfeld_moment_muB": 0.0, "segregation_energy_eV": -1.44}, "PBEsol": {"guest_Hirshfeld_moment_muB": 0.0}, "RPBE": {"guest_Hirshfeld_moment_muB": 0.0}}, {"form": "interstitial, 0.2 Å from the plane", "such_places_per_nm2": 0.64, "r²SCAN": {"nearest_site_of_the_clean_cell_A": 1.75, "guest_to_neighbours_A": {"Rh": [1.85, 1.85, 1.85]}, "guest_Voronoi_volume_A3": 10.9, "largest_move_of_the_host_A": 0.11, "guest_Bader_charge_e": -0.68, "guest_Hirshfeld_moment_muB": 0.0, "segregation_energy_eV": -1.37}}, {"form": "interstitial, 1.7 Å from the plane", "such_places_per_nm2": 1.92, "r²SCAN": {"nearest_site_of_the_clean_cell_A": 1.17, "guest_to_neighbours_A": {"Rh": [1.88, 2.0, 2.02, 2.03, 2.05]}, "guest_Voronoi_volume_A3": 9.2, "largest_move_of_the_host_A": 0.79, "guest_Bader_charge_e": -0.87, "guest_Hirshfeld_moment_muB": 0.0, "segregation_energy_eV": -1.04}}, {"form": "off its site, 0.4 Å from the plane, with one Rh site left empty 1.8 Å away", "such_places_per_nm2": 1.92, "r²SCAN": {"site_without_the_guest": {"neighbours": "1 N at a mean 2.18 Å, 1 Si at a mean 2.34 Å and 9 Rh at a mean 2.71 Å", "Voronoi_volume_A3": 13.1}, "guest_off_that_site_A": 1.8, "guest_to_neighbours_A": {"Si": [1.71], "Rh": [1.84, 1.87]}, "guest_Voronoi_volume_A3": 12.6, "largest_move_of_the_host_A": 0.44, "guest_Bader_charge_e": -1.29, "guest_Hirshfeld_moment_muB": 0.0, "segregation_energy_eV": -0.87}}, {"form": "interstitial, 1.9 Å from the plane", "such_places_per_nm2": 0.64, "r²SCAN": {"nearest_site_of_the_clean_cell_A": 1.87, "guest_to_neighbours_A": {"Rh": [1.98, 1.99, 1.99, 2.07, 2.08, 2.08]}, "guest_Voronoi_volume_A3": 8.4, "largest_move_of_the_host_A": 0.12, "guest_Bader_charge_e": -0.95, "guest_Hirshfeld_moment_muB": 0.0, "segregation_energy_eV": -0.73}}, {"form": "interstitial, 1.9 Å from the plane", "such_places_per_nm2": 1.92, "r²SCAN": {"nearest_site_of_the_clean_cell_A": 1.81, "guest_to_neighbours_A": {"Rh": [1.96, 1.99, 2.0, 2.03, 2.04, 2.11]}, "guest_Voronoi_volume_A3": 8.3, "largest_move_of_the_host_A": 0.27, "guest_Bader_charge_e": -0.94, "guest_Hirshfeld_moment_muB": 0.0, "segregation_energy_eV": -0.72}}], "lowest_form": {"segregation_energy_eV": {"r²SCAN": -1.44, "PBEsol": -1.04, "RPBE": -1.28}, "agreement": "The methods agree on the sign. In r²SCAN, PBEsol and RPBE the interface binds the guest. They span 0.40 eV, or 28% of the largest."}, "cohesion": {"method": "The cell is parted between its two materials by 13 Å of vacuum, with a dipole correction, and relaxed. The change in the work of separation is the guest's energy on the faces less that in its lowest form at the interface (Rice and Wang's measure), so a positive one strengthens it and a negative one embrittles it. This is ideal brittle parting, with no plasticity, and it matters only as far as the guest gathers there. r²SCAN relaxed 4 of the potential's forms on the faces. The two materials stay joined at the cell's second interface.", "lab_check": "This sort missed its lab check, of the sign of a guest's effect on adhesion. With the guest in the lowest form that counted on either face, r²SCAN (in some cases r²SCAN+rVV10) had the right sign in 12 of 13 cases where it lowers a measured adhesion, and in 6 of 11 where it raises one (3 of 11 before we found values on oxides' faces unsound, and stopped counting them). With the guest kept on the wire's face those were 9 of 13 and 9 of 11. Most of the measurements are loose, and a bare face can be far more reactive than a real one.", "doubts": ["Some of these results are doubtful; see the notes after them."], "with_the_guest_on_the_face_of_the_wire": {"form": "added, 1.0 Å beyond the outermost plane of the face of Rh", "r²SCAN": {"guest_to_neighbours_A": {"Rh": [1.88, 1.88, 1.89]}, "largest_move_of_the_host_A": 0.11, "guest_Bader_charge_e": -0.73, "guest_Hirshfeld_moment_muB": 0.0, "change_in_work_function_eV": 0.06, "segregation_energy_eV": -2.24}, "PBEsol": {"guest_Hirshfeld_moment_muB": 0.0}, "RPBE": {"guest_Hirshfeld_moment_muB": 0.0}, "change_in_work_of_separation_eV_per_guest": {"r²SCAN": -0.8, "PBEsol": -1.17, "RPBE": -0.89}, "at_this_coverage": {"r²SCAN": {"J_m2": -0.08, "percent_of_the_clean_work": -3.3}}, "agreement": "The methods agree on the sign. In r²SCAN, PBEsol and RPBE it lowers the work of separation of the interface. They span 0.37 eV, or 32% of the largest."}, "with_the_guest_on_the_face_of_the_other_material": {"form": "added, 0.7 Å beyond the outermost plane of the face of Si3N4", "r²SCAN": {"guest_to_neighbours_A": {"N": [1.18]}, "largest_move_of_the_host_A": 1.29, "guest_Bader_charge_e": -0.43, "guest_Hirshfeld_moment_muB": 0.33, "change_in_work_function_eV": 0.05, "segregation_energy_eV": -0.57}, "PBEsol": {"guest_Hirshfeld_moment_muB": 0.29}, "RPBE": {"guest_Hirshfeld_moment_muB": 0.28}, "change_in_work_of_separation_eV_per_guest": {"r²SCAN": 0.87, "PBEsol": 0.67, "RPBE": 0.52}, "at_this_coverage": {"r²SCAN": {"J_m2": 0.09, "percent_of_the_clean_work": 3.6}}, "agreement": "The methods agree on the sign. In r²SCAN, PBEsol and RPBE it raises the work of this parting, which isn't the easiest. They span 0.35 eV, or 40% of the largest."}, "notes_on_the_results": {"doubts": ["In r²SCAN, on the faces, the cell without the guest is magnetic, which may be an artefact.", "So its faces are metastable, and the value of a guest that disturbs them is unsure by up to about 0.7 eV.", "The bare Si3N4 is rough and soft. "]}}, "structure": {"about": "The lowest form at the interface, relaxed in r²SCAN, in Å, from the guest outwards. The interface is normal to z.", "cell": [[13.437, 0.0, 0.0], [-6.718, 11.637, 0.0], [0.0, 0.0, 22.73]], "atoms": "N 0.00 0.00 0.00; Si 0.42 0.79 1.46; Rh 0.01 -1.70 -0.81; Rh -1.46 0.93 -0.81; Rh 1.57 0.89 -0.83; N -0.22 2.35 1.30; N 2.16 0.96 1.31; N -0.08 -0.15 2.78; N -2.19 -1.57 1.31; Rh -2.62 -1.45 -0.75; N 2.30 -1.78 1.31; Rh 2.67 -1.64 -0.72; Si -1.09 -1.59 2.60; Rh -0.02 3.18 -0.61; Rh 1.35 -0.73 -2.96; Rh -1.36 -0.69 -2.98; Rh 0.00 1.64 -2.95; Si 3.31 -0.42 1.28; N -0.01 -2.98 2.52; Si 2.91 2.58 1.23; Rh -1.42 -3.80 -0.79; Si 1.74 -2.74 2.59; Rh 1.31 -3.88 -0.77; Rh -4.03 0.94 -0.59; Si -0.70 3.21 2.67; Rh -2.66 3.18 -0.91; Si 0.47 0.71 4.18; Rh 2.62 3.25 -0.91; Rh 4.17 0.79 -0.59; Rh -0.03 -3.06 -3.02; Si -3.88 -1.43 1.28; Rh 2.70 1.64 -3.01; Rh -2.73 1.61 -3.01; N -0.23 2.32 4.13; N 2.23 0.89 4.09; N -2.04 -1.57 4.09; Si -3.34 3.35 1.24; N -2.43 3.36 2.71; Rh 4.02 -0.70 -2.82; N 2.45 3.37 2.70; Rh -4.07 -0.68 -2.83; Rh 2.68 -3.08 -2.89; Rh -2.72 -3.00 -2.95; N -4.47 2.01 1.19; N 2.24 -1.95 4.09; N 4.31 -0.48 2.70; Rh 1.27 3.98 -2.96; Rh -0.02 0.09 -5.12; N -4.34 -0.52 2.69; Rh -1.33 3.98 -2.96; Si 3.27 -0.53 4.10; N 4.63 2.29 1.19; Si -0.66 -4.61 2.58; N 0.00 4.80 2.61; Rh -4.12 -3.65 -0.80; N -0.03 -0.15 5.59; N -4.48 -3.13 1.29; Rh 4.01 -3.89 -0.63; Rh -5.44 -1.31 -0.58; Rh 5.39 -1.55 -0.57; Si 2.95 2.49 4.11; N 2.48 -4.34 2.67; Rh -1.39 5.48 -0.62; N -0.08 -5.56 1.29; Rh 1.30 5.54 -0.62; Si -5.00 1.10 2.59; N -2.41 -4.47 2.66; Si -3.78 -1.38 4.10; Rh 2.66 0.06 -5.11; Rh 1.32 -2.26 -5.14; Rh -1.37 -2.24 -5.15; Si -3.37 -4.53 1.23; Rh -2.72 0.07 -5.14; Rh 1.31 2.41 -5.14; Si -1.06 -1.58 5.52; Rh -1.39 2.41 -5.14; Si 1.74 4.94 2.63; Si 3.00 -5.15 1.24; N -0.01 -2.99 5.50; Rh -1.43 -5.36 -2.92; Rh 1.28 -5.39 -2.95; N 2.31 5.72 1.19; Rh 5.35 1.65 -2.94; Si -3.45 3.35 4.11; N -4.48 1.92 4.07; Rh -5.53 3.09 -0.57; Rh -5.40 1.63 -2.94; Rh 4.02 3.97 -2.96; Rh -4.08 3.93 -3.01; Si 1.73 -2.80 5.51; Si -0.72 3.17 5.55; Si 6.04 -0.71 2.60; N -4.36 4.83 1.29; N 4.70 2.32 4.06; N -4.48 -2.99 4.07; Rh 5.33 -3.01 -2.95; N -0.22 -5.45 4.08; Rh -6.74 0.86 -0.81; Rh -4.17 5.37 -0.80; N 6.55 -1.62 1.19; Rh 3.99 -2.24 -5.11; Rh -4.04 -2.23 -5.11; Rh -0.04 -4.60 -5.17; Si -3.43 -4.42 4.09; N 2.47 3.36 5.55; N -2.48 3.34 5.56; Rh 4.03 2.42 -5.16; Rh -4.07 2.40 -5.17; N 4.25 -0.55 5.54; N -4.26 -0.53 5.54; Rh -0.03 4.74 -5.21; Si 0.48 0.70 7.02; Si -0.72 -4.60 5.51; N -6.72 0.89 2.50; N 4.72 -5.35 1.19; Si 2.94 -5.24 4.09; N -0.01 4.78 5.53; Rh 4.00 -5.39 -2.92; Rh 6.68 -0.70 -2.93; N -0.25 2.30 6.98; Rh 2.67 -4.58 -5.10; Rh 5.32 0.09 -5.08; Rh -2.73 -4.58 -5.11; N 2.22 0.89 7.01; Rh -5.40 0.06 -5.09; N -2.04 -1.56 6.96; N 2.24 5.80 4.08; Rh -0.03 -1.45 -7.30; Rh 1.31 0.84 -7.30; Rh 2.66 4.73 -5.12; Rh -1.38 0.88 -7.30; N 2.46 -4.40 5.54; Rh -2.71 4.75 -5.14; Si -4.98 1.08 5.51; N -2.47 -4.43 5.54; N 2.24 -1.97 6.96; Si 1.74 4.96 5.52; Si -6.12 4.51 1.29; N -4.49 4.78 4.07; Si 3.26 -0.53 6.98; Rh 6.66 -3.85 -0.90; N 6.48 -1.57 4.07; Si 7.17 -3.26 1.22; Si 2.93 2.50 7.00; Rh 2.64 -1.46 -7.40; Rh -0.06 3.17 -7.34; Rh -2.70 -1.48 -7.41; Si -3.79 -1.39 6.97; N -6.71 3.67 2.68; Si 6.00 -0.72 5.51; N 4.69 -5.43 4.07; N 6.70 -4.03 2.69; Si 5.69 -5.43 2.63; Rh -6.76 3.94 -2.83; Rh 3.98 0.82 -7.27; Rh 1.33 -3.79 -7.30; Rh -1.39 -3.80 -7.31; Rh 2.67 3.18 -7.31; Rh -4.03 0.86 -7.33; Rh -2.73 3.19 -7.30; N -0.02 -0.16 8.45; N -4.48 1.91 6.95; Si -3.45 3.35 7.00; Si -7.77 2.28 2.59; Si -1.05 -1.58 8.40; N 4.68 2.32 6.95; Rh 5.35 -4.56 -5.12; Rh 6.67 -2.23 -5.14; N -6.73 0.89 5.49; Si -6.24 4.58 4.10; Rh -6.74 2.43 -5.09; Rh -8.18 3.19 -0.60; N -4.50 -3.00 7.00; Rh -5.43 4.75 -5.12; N -0.25 -5.46 6.96; Rh -6.87 5.55 -0.73; Si 7.21 -3.17 4.11; N -0.02 -3.00 8.42; Si -3.45 -4.41 6.98; Si -0.72 3.15 8.42; Si 1.73 -2.82 8.39; Rh 8.00 -3.00 -3.00; Rh 6.69 -5.39 -2.95; Rh 4.02 -3.78 -7.28; Rh -5.36 -1.46 -7.27; Rh -4.04 -3.78 -7.29; Rh 5.34 -1.48 -7.33; Si 2.93 -5.27 6.98; Rh 1.35 5.51 -7.34; Rh -1.37 5.56 -7.34; N 2.24 5.80 6.96; N -2.47 3.32 8.45; N 2.45 3.36 8.44; N 4.24 -0.55 8.41; N -4.27 -0.54 8.41; N -6.75 3.74 5.53; N 6.69 -4.02 5.54; N -4.50 4.76 7.00; Si -0.74 -4.61 8.39; Si 5.66 -5.45 5.52; Rh -1.45 -0.63 -9.47; N 6.47 -1.59 6.95; Rh -5.43 3.24 -7.28; N -0.02 4.76 8.43; Rh -0.08 1.65 -9.61; Si -7.77 2.31 5.51; Rh 1.29 -0.68 -9.69; Si -4.99 1.06 8.39; N 2.44 -4.42 8.43; N -2.48 -4.42 8.44; Rh -0.02 -3.00 -9.41; Si 1.73 4.96 8.40; Rh -6.75 0.86 -7.22; Rh 2.66 1.58 -9.43; Si 0.50 0.66 9.91; N 4.68 -5.43 6.96; Rh -4.07 5.54 -7.30; N -0.18 2.26 9.81; N -2.07 -1.59 9.81; N 2.23 -1.94 9.81; Rh -2.76 1.75 -9.72; N 2.23 0.90 9.98; Rh 1.34 3.83 -9.44; Rh 2.75 -2.95 -9.47; Si 5.98 -0.73 8.39; Rh -1.51 4.03 -9.44; Rh 3.99 -0.66 -9.56; Rh -4.06 -0.70 -9.56; Si 3.26 -0.52 9.87; Si -6.24 4.57 6.97; Rh -2.69 -3.03 -9.69; Si 7.19 -3.19 7.00; Rh 8.03 -4.58 -5.13; Rh 6.70 -3.77 -7.30; Si 2.93 2.52 9.92; Si -3.82 -1.41 9.87; Rh -8.09 4.74 -5.12; N -6.74 0.88 8.40; Rh 5.33 1.63 -9.37; Rh -5.40 1.68 -9.37; N -4.49 1.95 9.80; Rh -1.37 -5.43 -9.47; Si -3.43 3.32 9.92; Rh -9.51 5.54 -0.64; Rh -4.11 4.02 -9.43; N 4.64 2.29 9.80; Rh 1.33 -5.31 -9.69; Rh 9.34 -5.34 -2.92; Rh 3.95 3.88 -9.72; N -0.23 -5.48 9.81; N 0.03 -0.25 11.33; N -4.53 -3.01 9.98; Si -3.46 -4.38 9.91; Rh -8.10 3.22 -7.34; N -6.74 3.73 8.40; Si -1.11 -1.61 11.24; Rh -6.73 5.54 -7.41; N 6.68 -4.04 8.44; Si 5.65 -5.46 8.40; Rh 5.47 -3.01 -9.72; Rh 6.72 -0.69 -9.37; N -0.02 -3.00 11.20; Si 2.89 -5.29 9.91; Si -7.78 2.30 8.39; Rh 4.04 -5.29 -9.61; Si -0.64 3.03 11.28; Si 1.73 -2.76 11.24; N 6.50 -1.61 9.80; N -4.48 4.73 9.98; N -2.39 3.10 11.32; N -4.28 -0.47 11.19; N 4.30 -0.58 11.19; N 2.60 3.53 11.32; N 4.61 -5.50 9.81; N -0.02 4.75 11.19; Si -0.69 -4.64 11.24; Si -4.97 1.07 11.21; Rh -6.72 3.99 -9.56; N -2.43 -4.34 11.33; N 2.34 -4.42 11.33; Si 1.77 5.08 11.28; Si -6.23 4.55 9.87; Si 7.16 -3.21 9.92; Si 5.98 -0.76 11.21; Rh 6.81 -5.24 -9.44; Rh 8.10 -2.97 -9.43; N -6.74 0.88 11.11; Rh -9.44 5.50 -7.29; N -6.80 3.68 11.19; N 6.44 -4.00 11.32; Si 5.51 -5.49 11.28; Si -7.79 2.31 11.21; N 8.93 -5.77 9.81; Rh 9.41 -5.38 -9.61"}, "run_times": ["relaxations with the learned potential PET-MAD, which propose the guest's sites, 4 runs (108 to 293 atoms): 52 to 2,394 s each on 16 vCPUs (AMD EPYC, Intel Xeon).", "r²SCAN relaxation, 4 runs (108 to 109 atoms): 135 to 233 s each on 8 vCPUs (AMD EPYC).", "r²SCAN single point, with a search for lower electronic states, in the DFT code, 13 runs (108 to 294 atoms): 35 to 326 s each on one H200.", "PBEsol stresses of the perfect crystal, for its lattice, in the DFT code (1 atoms): 6 s on 16 vCPUs (AMD EPYC).", "PBEsol single point, with a search for lower electronic states, in the DFT code, 3 runs (108 to 294 atoms): 24 to 198 s each on one H100.", "RPBE stresses of the perfect crystal, for its lattice, in the DFT code (1 atoms): 5 s on 16 vCPUs (AMD EPYC).", "RPBE single point, with a search for lower electronic states, in the DFT code, 7 runs (108 to 294 atoms): 23 to 97 s each on one H200.", "r²SCAN relaxation, 8 runs (293 to 294 atoms): 298 to 659 s each on 16 vCPUs (AMD EPYC, Intel Xeon).", "r²SCAN relaxation, 7 runs (293 to 294 atoms): 17 to 32 s each on one H200.", "PBEsol single point, with a search for lower electronic states, in the DFT code, 5 runs (293 to 294 atoms): 41 to 81 s each on one H200.", "r²SCAN relaxation, 3 runs (293 to 294 atoms): 34 to 94 s each on one H100.", "r²SCAN single point, with a search for lower electronic states, in the DFT code, 2 runs (294 atoms): 418 to 525 s each on one H100.", "RPBE single point, with a search for lower electronic states, in the DFT code (294 atoms): 206 s on one H100."]}